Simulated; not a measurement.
{"formula": "WFe5Al2", "space_group": "I4/mmm", "property": "electric field gradients and quadrupole couplings", "method": {"name": "r²SCAN", "program": "dft", "known_error": "In our tests on 74 crystals, none a known magnet or with a U, 83 quadrupole couplings lay typically 10% from the measured ones, but small ones can be far off, and in four salts with nearly degenerate d orbitals Fe's Mössbauer splittings were mostly 1.6 to 3 times too large."}, "notes": ["The gradients are for atoms at rest. Vzz is the tensor's principal value of largest size. A coupling is the size of eQVzz/h, for the isotope's tabulated quadrupole moment Q (Stone, IAEA, INDC(NDS)-0833, 2021). A site's number counts its element's sites in the structure's order.", "Spin–orbit coupling is left out, which can move the gradients at and beside W. In our tests it moved some heavy elements' by next to nothing, and Bi's in Bi₂Se₃ by over half.", "We haven't compared a gradient at W with measurement, so the known error doesn't cover it.", "The remaining notes are on the crystal's structure and ground state.", "r²SCAN puts the magnetic metals Cr, Fe and Co too low in energy beside many of their compounds, so one that has been made can seem unstable, most of all where that element is among its competing phases.", "r²SCAN can give a metal moments that are too large, or that the real one lacks, and can choose the wrong order."], "caution": "Some of these results are doubtful; see the notes after them.", "structure": {"cell": {"a": 4.206, "c": 11.44}, "sites": [["W", "2a", 0, 0, 0], ["Fe", "2b", 0, 0, 0.5], ["Fe", "8g", 0, 0.5, 0.1238], ["Al", "4e", 0, 0, 0.2513]], "relaxed_in": "r²SCAN", "starting_structure": "a calculated one from the Alexandria database"}, "values": {"sites": {"W": {"Vzz_1e21_V_per_m2": -2.66, "asymmetry": 0.13}, "Fe1": {"Vzz_1e21_V_per_m2": 3.83, "asymmetry": 0.51}, "Fe2": {"Vzz_1e21_V_per_m2": 2.38, "asymmetry": 0.01}, "Al": {"Vzz_1e21_V_per_m2": -0.91, "asymmetry": 0.06, "Vzz_axis": "along c", "isotope": "27Al", "quadrupole_coupling_size_MHz": 3.21, "highest_NQR_line_MHz": 0.963}}}, "ground_state": {"method": "r²SCAN", "program": "dft", "energy_above_hull_meV_per_atom": 148, "magnetic_order": "antiferromagnetic", "kind_of_order_is_decided_in_this_method": false}, "notes_on_the_results": {"notes": ["By Löwdin's projections, Al's p orbital along the axis of Vzz holds 0.99 electrons, and the two across it 0.85 each on average. These counts move charge from anions to cations, so they compare only between sites with like neighbours, and to about 0.03 electron. In our tests an imbalance of under 0.2 electron followed the gradient poorly.", "At W, Fe1 and Fe2, a coarser mesh of k-points may change the gradient by up to a quarter, or by 0.04 × 10²¹ V/m² where it is small.", "The gradients are those of the magnetic state, whose order, uneven filling of the orbitals or slight distortion can give a site a gradient or an asymmetry that the structure's symmetry forbids. Where it makes a site's atoms differ, the largest is given. Vzz runs from +1.20 to +2.38 at Fe2. An NQR line leaves out the hyperfine field of that order, which would split it.", "The remaining notes are on the crystal's structure and ground state.", "The magnetic order is undecided, since the lowest states are too close to rank with confidence.", "In its magnetic order, a distortion strains the crystal by up to 0.9% and shifts atoms by up to 0.03 Å, which is averaged out in the structure that is given."]}, "run_times": {"this_property": ["r²SCAN single point with electric field gradients, 2 runs (16 atoms, spin-polarised): 52 s (480 k-points) and 89 s (972 k-points) on 16 vCPUs (AMD EPYC).", "r²SCAN single point (16 atoms, 480 k-points, spin-polarised): 69 s on 16 vCPUs (AMD EPYC).", "Together these used 56 vCPU-minutes."]}}